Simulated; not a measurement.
{"formula": "La2Pt2Au3", "space_group": "C2/m", "property": "optical response and colour of a metal", "method": {"name": "r²SCAN", "program": "dft", "known_error": "In our tests on 21 metals, its reflectance near 633 nm missed the measured one by 4 percentage points in the median, but by 19 to 28 in copper, TiN and AuAl₂, and in an earlier test by 38 in VN."}, "notes": ["The spectrum is that of independent particles, without local fields or spin–orbit coupling. The free electrons' damping isn't calculated, but taken as 0.1 eV. The transitions between bands are smeared by 0.1 eV, and their lifetimes, which would smooth peaks and dips, are left out.", "A reflectance is a flat surface's at normal incidence, and the colour is that of its mirror reflection in daylight. They and ε are means over polarisations. The film is free-standing and has that mean ε, and the sunlight is AM1.5G. The sphere is far smaller than the wavelength, and a value for a range is a mean over photon energy. The dip is the lowest clear local minimum from 390 to 750 nm, and its place is only rough.", "r²SCAN puts the filled d bands of Au too high, so any transitions from them begin too low, in a true metal by some tenths of an eV. r²SCAN misplaces the f levels of La, so the transitions from or to them are unreliable.", "The lowest plasmon is taken as the first energy at which ε₁ rises through zero with an ε₂ under 2, or under 5 if that zero is sharp. The strongest peak of energy loss can lie far higher. Over 8 eV ε₁ often grazes zero, so the plasmon can be many eV wide, and another zero could have counted. Its energy hasn't been tested against measurement."], "values": {"unscreened_plasma_energy_of_free_electrons_eV": 3.77, "least_unscreened_plasma_energy_over_polarisations_eV": 3.11, "polarisation_of_plasmon_and_onset": "in the direction in which the crystal conducts best", "lowest_plasmon_eV": 11.42, "interband_onset_eV": null, "reflectance_percent": {"450 nm": 46, "550 nm": 44, "633 nm": 46, "650 nm": 47}, "permittivity_at_633_nm": {"ε1": 1.6, "ε2": 14}, "dip_in_reflectance": {"wavelength_nm": 570, "reflectance_percent": 43}, "interband_ε2": {"0.5 eV": 51, "0.75 eV": 34, "1 eV": 28, "1.25 eV": 20, "1.5 eV": 19, "2 eV": 13, "3 eV": 14, "5 eV": 8.4}, "colour_CIELAB": {"L*": 73, "a*": 0, "b*": -2, "C*": 2}, "sunlight_absorbed_by_an_opaque_piece_percent": 47, "daylight_through_a_10_nm_film_percent": 31, "width_of_hyperbolic_range_eV": 0.0, "absorption_of_a_small_sphere_in_water_um2_per_um3": {"400 to 700 nm": 15, "700 to 1350 nm": 6.9}, "mean_interband_ε2_from_800_to_2500_nm": 28}, "structure": {"cell": {"a": 10.291, "b": 4.241, "c": 7.144, "beta": 97.87}, "sites": [["La", "4i", 0.3835, 0, 0.6772], ["Pt", "4i", 0.0944, 0, 0.6485], ["Au", "2a", 0, 0, 0], ["Au", "4i", 0.3009, 0, 0.1219]], "relaxed_in": "r²SCAN", "starting_structure": "a calculated one from the Alexandria database"}, "ground_state": {"method": "r²SCAN", "program": "dft", "energy_above_hull_meV_per_atom": 55, "magnetic_order": "none"}, "notes_on_the_results": {"notes": ["The free electrons' plasma energy is 3.77 eV (4.3 along b, 3.8 nearly perpendicular to the ab plane and 3.1 at 5° from a). The plasmon is given for light polarised in the direction in which the crystal conducts best. That polarisation's ε₁ first rises through zero at 1.82 eV, but with an ε₂ of 13 that is too damped to count as a plasmon. The lowest zero that is sharp, or has little loss, is the plasmon at 11.42 eV.", "For light polarised in the direction in which the crystal conducts best, the ε₂ of the transitions between bands is already over 1 at 0.3 eV, the lowest energy that is looked at, so no onset is given. A clear window, in which it stays under 1 just above the plasmon, is looked for only where the plasmon lies under 5 eV.", "At 633 nm, by axis, ε is −2.6 + 18i at 25° from c, 1.3 + 13i along b and 6.1 + 12i at 17° from a. Depending on the polarisation, the reflectance runs from 39 to 55%, a contrast of 16 points.", "The absorption of a small sphere of it in water has no strong, clear peak between 0.5 and 5 eV, but rises to 61 μm² per μm³ by 5 eV. The sphere's plasmon needs ε₁ near −3.5 and a small ε₂.", "From 2.50 eV to 3.91 eV, ε₁ is negative for one polarisation and positive for another, and that is the widest of several such stretches. But to count as hyperbolic it has to be larger in size than ε₂ in both, and no such range is 0.05 eV wide. Within that stretch it comes nearest at 3.28 eV, where ε is −2.6 + 11i at 23° from c and 4.1 + 15i at 15° from a."]}, "run_times": {"this_property": ["r²SCAN single point with independent-particle optics (7 atoms, 400 k-points, 200-point k-mesh for the optics, 138 bands, k·p interpolation between the k-points): 2.3 min on 4 vCPUs (AMD EPYC)."]}}